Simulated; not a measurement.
{"formula": "MgHgSi2As4", "space_group": "I-4", "property": "band gap under pressure", "method": {"name": "r²SCAN, from cells of slightly less and more volume with the shape and atoms relaxed, at 0 K", "program": "dft", "known_error": "In our tests of r²SCAN on nine mostly stiff crystals without moments, the gap's dE/d ln V was on average 1.0 eV from the measured one and its dE/dP 7 meV per GPa, though a soft crystal's error per GPa can be many times that."}, "notes": ["The slopes leave out spin–orbit coupling, which can change them."], "caution": "The crystal's structure or ground state is in some doubt; see the notes after the results.", "structure": {"cell": {"a": 5.901, "c": 10.878}, "sites": [["Mg", "2a", 0, 0, 0], ["Hg", "2c", 0, 0.5, 0.25], ["Si", "2b", 0, 0, 0.5], ["Si", "2d", 0, 0.5, 0.75], ["As", "8g", 0.2115, 0.2543, 0.6225]], "relaxed_in": "r²SCAN", "starting_structure": "a calculated one from the Open Quantum Materials Database"}, "values": {"gap_slope_with_pressure_meV_per_GPa": 90.3, "gap_slope_with_log_volume_eV": -6.05, "least_direct_gap_slope_with_log_volume_eV": -6.05, "hydrostatic_bulk_modulus_GPa": 67.0}, "ground_state": {"method": "r²SCAN", "program": "dft", "energy_above_hull_meV_per_atom": 17, "band_gap_eV": 1.14, "band_gap_with_spin_orbit_eV": 1.08, "magnetic_order": "none"}, "notes_on_the_results": {"notes": ["With 2% less and more volume (steps of 0.02 in ln V), and the shape and atoms relaxed, the pressure changes by +1.40 and −1.28 GPa, which is a bulk modulus of 67.0 GPa. Each 1% of volume changes a by 0.30% and c by 0.40%.", "The r²SCAN gap changes by +120 meV when squeezed and by −122 meV when stretched, so dE/d ln V is −6.05 eV and dE/dP is 90.3 meV per GPa.", "The gap stays direct, so the least direct gap has nearly the same slope.", "The remaining notes are on the crystal's structure and ground state.", "Without spin–orbit coupling, a narrow gap in r²SCAN of a compound of Sb, Te, Hg or Tl can be too wide as well as too narrow."]}, "run_times": {"this_property": ["r²SCAN relaxation in a fixed cell, 7 runs (8 atoms, 200 k-points): from 7 s (1 step) to 12 s (3 steps) on 16 vCPUs (AMD EPYC), summing to 71 s.", "r²SCAN single point with band energies, 3 runs (8 atoms, 4×4×4 k-mesh, bands at 44 k-points): 13 s each on 4 vCPUs (AMD EPYC), summing to 39 s.", "Together these used 22 vCPU-minutes."]}}